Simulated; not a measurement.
{"formula": "Pb4ZrTi3O12", "space_group": "I4mm", "property": "point defect", "of": {"defect": "Al on Zr's site"}, "method": {"name": "r²SCAN supercell at one k-point, searched from several starting structures in PBEsol, relaxed in VASP, given its energies by single points in our DFT code, corrected for its size, and set against HSE06's band edges", "program": "VASP 6.6.1 for the supercells' structures, with our DFT code for their energies, our DFT code for the band edges and the permittivity, and pydefect 0.10.1 for the correction", "known_error": "Twenty-four acceptors' levels were 0.26 eV from measured ones on average, and mostly too deep, and localised holes were up to 0.8 eV too deep; formation energies were 0.5 eV off for Schottky and Frenkel pairs, nearly all in halides, and a like calculation of neutral oxygen vacancies was 0.8 eV off. All those tests but the oxygen vacancies' had VASP's energies for the supercells, and not our DFT code's. The cells weren't relaxed again in our DFT code, which would usually change the energies only slightly."}, "notes": ["Charges from +3 to −1 were calculated, in a supercell of 80 atoms whose images lie 11.1 Å apart. There, at one mean-value k-point, away from Γ, VASP relaxed 13 defect structures with PBEsol, and then, with r²SCAN, the best at each charge that the defect held. A relaxation stops, often at its first step in the second functional, once it is predicted to gain under 4 meV more in the first or 8 meV in the second, and that gain is counted. One that runs out of steps may have up to 50 meV left. The size correction (after Kumagai and Oba) uses a static permittivity of 20 to 99 by axis.", "The remaining notes are on the crystal's structure and ground state.", "The gap in r²SCAN is typically 20 to 30% too narrow, by our tests."], "caution": "Some of these results are doubtful; see the notes after them.", "structure": {"cell": {"a": 7.869, "c": 8.669}, "sites": [["Pb", "8c", 0.241, 0.241, 0], ["Zr", "2a", 0, 0, 0.2853], ["Ti", "2a", 0, 0, 0.7703], ["Ti", "4b", 0, 0.5, 0.2744], ["O", "2a", 0, 0, 0.0594], ["O", "2a", 0, 0, 0.5675], ["O", "4b", 0, 0.5, 0.0734], ["O", "8d", 0.2482, 0, 0.8185], ["O", "8d", 0.2601, 0, 0.3261]], "relaxed_in": "r²SCAN", "starting_structure": "an ordered model of a disordered alloy, made by putting other elements into a structure from the Materials Project or the Crystallography Open Database and relaxing it with the learned potential PET-OMat"}, "values": {"host_band_gap_eV": 3.33, "stable_charges": [0, -1], "further_charges_may_be_stable": true, "transition_levels": [{"charges": "0/-1", "above_valence_band_eV": 0.11, "below_conduction_band_eV": 3.22}], "formation_energy_with_fermi_level_at_valence_band_top_eV": {"+1": null, "0": 1.43, "-1": 1.54}, "formation_energy_with_fermi_level_in_mid_gap_eV": -0.13, "growth_for_these_energies": {"favours_the_defect": "most", "chemical_potentials_from_elements_at_0_K_eV": {"Al": -6.62, "Zr": -9.03}, "in_equilibrium_with": ["the phases into which the crystal would decompose, in its place", "O₂ gas at 1000 K and 1 bar", "solid PbO from the Materials Project", "solid PbTiO₃ from the Materials Project", "solid Al₂O₃ from the Materials Project"]}, "unpaired_electrons": {"0": 1, "-1": 0}}, "ground_state": {"method": "r²SCAN", "program": "our DFT code", "energy_above_hull_meV_per_atom": 17, "magnetic_order": "none"}, "notes_on_the_results": {"notes": ["Aligned by the mean electrostatic potential, HSE06's valence-band top lies 0.39 eV below r²SCAN's, and its conduction-band bottom 0.53 eV above r²SCAN's, whose gap is 2.41 eV with the supercell's settings. These values leave out spin–orbit coupling, which narrows the ground state's gap by 0.02 eV. Unless it is said below, a deep level stays put while those edges move, so its depth changes by that edge's shift.", "The formation energies and levels are from single points in our DFT code with r²SCAN, at the same k-point, on the structures that VASP relaxed: the perfect cell's and the defect's at charges of +2, +1 and −1, and also as the trapped hole distorts it. The elements' energies are our DFT code's too, as the chemical potentials are. The structures, the spins and the orbitals that decide which states count are VASP's. So are r²SCAN's own gap and band edges above.", "At the level (0/−1) the hole is localised on and around one O (one with 1 Al, 2 Pb and 1 Ti neighbours). Its energy is taken from the orbital that it empties, in the distorted cell with that orbital filled, since r²SCAN would spread it out, and moves with the valence-band top from r²SCAN to HSE06. In our tests holes that spread this far over their neighbours came out 0.2 to 0.3 eV too deep in a cell of the usual size. It isn't known whether the defect can turn positive, since no starting structure put a second hole into the first one's distortion.", "At a charge of −1, it has 5 O at 1.80 to 1.94 Å, where Zr had 5 O at 1.96 to 2.08 Å. At a charge of 0 the defect has the localised hole. 35% of its orbital is on one O, with 21% on one Pb nearby. The O's bond to Al, of 1.80 Å, lengthens by 0.04 Å, its bond to Ti, of 2.59 Å, lengthens by 0.18 Å, and its 2 bonds to Pb, of 2.63 Å, lengthen by between 0.11 and 0.38 Å. The O moves 0.28 Å relative to those neighbours.", "At a charge of +1 it or the atoms near it can rearrange, but the best such structure that was found didn't come out stable: it has 6 O at 1.82 to 2.00 Å, where Zr had 5 O at 1.96 to 2.08 Å, and lies 0.5 Å off the site, and one O atom has moved 1.3 Å off its site.", "These energies put the crystal 17 meV per atom above its competing phases of other formulas, which is within the functional's error, so it is taken as level with them, which narrows the chemical potentials' range or fixes them.", "These further numbers aren't settled. The distortion that traps the hole costs 0.69 eV, so that its light would peak at 2.52 eV.", "O₂ is taken as no richer than at 1000 K and 1 bar, and all else is at 0 K. With the Fermi level less than 1.79 eV below the conduction-band bottom its energy is below zero, so it would form until it had pushed the Fermi level back.", "At a charge of 0 the hole is no deeper than so loose a carrier can come out too deep, so it may not be localised at all. Only the nearest neighbours are listed, so longer bonds may be left out. In such a compound of Pb and Ti, HSE06's gap may be too wide as well as too narrow, and the levels' depths err with it. The edges' error also passes into the formation energies of charged states, and of those with a shallow or localised carrier.", "With two or more holes, this defect may have a lower structure than the search found, since two O atoms can then bond, and not every pair was tried. So the values that this is likeliest to change aren't given, and the others are for the structures that were found."]}, "run_times": {"this_property": ["Our DFT code, r²SCAN single point, 6 runs: from 10 s (20 atoms, 32 k-points) to 2.9 min (80 atoms, 1 k-point, spin-polarised, charged cell) on 4 vCPUs, summing to 8.9 min.", "Our DFT code, HSE06 single point (20 atoms, 32 k-points): 41 s on 16 vCPUs (AMD EPYC).", "Our DFT code, r²SCAN single point with band energies, 2 runs (20 atoms, 4×4×4 k-mesh): 15 s (bands at 4 k-points) and 36 s (bands at 14 k-points) on 4 vCPUs.", "Our DFT code, r²SCAN DFPT Γ-point phonons, permittivity and Born charges with their ground state (20 atoms, 75 k-points, 75-point k-mesh for the density and further k-points of its own for the field's response): 69 s on 16 vCPUs (AMD EPYC).", "Our DFT code, r²SCAN DFPT Γ-point phonons with their ground state (20 atoms, 6×6×6 k-mesh): 2.3 min on 16 vCPUs (AMD EPYC).", "pydefect, finite-size charge corrections, 20 runs: 2 to 5 s each on 4 vCPUs, summing to 61 s.", "Its runs, timed or not, include those on the perfect crystal, and any on an element, but not those behind its hull of competing phases."]}}